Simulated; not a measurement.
{"formula": "Rb2PdI6", "space_group": "Fm-3m", "property": "surface energy and work function", "of": {"face": "(1 1 0)", "termination": "2 I, with Rb2PdI2 at 1.91 Å beneath it as cut"}, "method": {"name": "r²SCAN+rVV10 on a slab", "program": "dft", "known_error": "In our r²SCAN tests, work functions were 0.2 eV too low on average and up to 0.7 (37 faces of 16 crystals), and five elements' mean surface energies within 21% of measurement; compounds' are untested."}, "notes": ["The surface stress is rough: in our test on one face of a metal, it went from 0.8 to 1.9 N/m with the mesh and the thickness.", "The cut parts a slightly buckled plane of atoms, and a face that ends in the whole plane can have very different values.", "The cut breaks 13.7 Rb–I (3.94 Å) bonds per nm², for the two new faces together.", "The slab is bare and stoichiometric. A learned potential (PET-OMat) chose its cut and starting positions, from which r²SCAN+rVV10 relaxed it. A reconstruction may have been missed, and no other thickness was tried.", "The values leave out spin–orbit coupling."], "caution": "Some of these results are doubtful; see the notes after them.", "values": {"surface_energy_J_per_m2": 0.2, "work_function_eV": 5.8, "tensile_surface_stress_averaged_over_directions_N_per_m": 0.1, "outer_atoms_move_out_from_slab_middle_A": {"I": -0.04}}, "structure": {"cell": {"a": 11.13}, "sites": [["Rb", "8c", 0.25, 0.25, 0.25], ["Pd", "4a", 0, 0, 0], ["I", "24e", 0.2423, 0, 0]], "relaxed_in": "r²SCAN+rVV10", "starting_structure": "a measured one from the Crystallography Open Database", "slab": {"atoms": 27, "thickness_A": 11.8, "surface_cell": {"a": 7.87, "b": 11.13, "gamma": 90.0}}}, "ground_state": {"method": "r²SCAN+rVV10", "program": "dft", "energy_above_hull_meV_per_atom": 0, "magnetic_order": "none"}, "notes_on_the_results": {"notes": ["The slab has a gap of 0.17 eV, at whose middle the Fermi level is taken.", "The atoms of so soft a crystal can stay where the learned potential left them, with forces under the limit, so the outer atoms' moves are unsure.", "The remaining notes are on the crystal's structure and ground state.", "The ground state's bands, in r²SCAN+rVV10, touch or overlap only slightly, and that functional can close a real gap.", "Spin–orbit coupling takes the ground state's density of states at the Fermi level from 0.16 to 0.08 per eV per atom."]}, "run_times": {"this_property": ["The learned potential PET-OMat, first guess at the structure, which DFT may not use (9 atoms): 12 s on 4 vCPUs (AMD EPYC).", "The learned potential PET-OMat, screening and relaxations of candidate slabs, 3 runs (at most 112 atoms): from 28 s (1 face) to 7.6 min (7 faces) on 16 vCPUs, summing to 9.2 min.", "r²SCAN+rVV10 relaxation in a fixed cell, 3 runs (cell with vacuum): from 16 s (18 atoms, 25 k-points, 4 steps) to 52 s (27 atoms, 25 k-points, 5 steps) on 16 vCPUs (AMD EPYC), summing to 2.0 min.", "r²SCAN+rVV10 single point, 3 runs (cell with vacuum): from 16 s (18 atoms, 49 k-points) to 52 s (27 atoms, 49 k-points) on 16 vCPUs (AMD EPYC), summing to 1.9 min.", "r²SCAN+rVV10 single point, 3 runs (9 atoms): from 71 s (539 k-points) to 2.0 min (595 k-points) on 4 vCPUs (AMD EPYC), summing to 4.3 min.", "r²SCAN+rVV10 single point with band energies, 2 runs (cell with vacuum): 23 s (18 atoms, 49 k-points, bands at 7 k-points) and 60 s (27 atoms, 35 k-points, bands at 14 k-points) on 16 vCPUs (AMD EPYC).", "Together these used 4.2 vCPU-hours.", "These runs were for 3 cuts of its faces together."]}}